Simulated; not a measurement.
{"formula": "Ta2Nb10RuAu3", "space_group": "Pmmm", "property": "Mössbauer parameters", "of": {"nucleus": "99Ru"}, "method": {"name": "r²SCAN", "program": "dft", "known_error": "In our tests its isomer shifts missed 11 measured ones by 0.06 mm/s on average, of a range of 1.9."}, "notes": ["The parameters are for atoms at rest. Velocities are for the γ ray of 89.4 keV. The coupling is eQVzz, for the excited level's tabulated quadrupole moment Q of +231 mb (Stone, IAEA, INDC(NDS)-0833, 2021).", "The isomer shift is against Ru metal, from the density at the nucleus by a straight line that is fitted to the measured shifts of 11 sites. Four of those are complex ions, which we calculated in salts of our own choice. We haven't compared this nucleus's calculated couplings with measured ones.", "Spin–orbit coupling is left out, which can move the gradients at and beside Ta and Au. In our tests it moved some heavy elements' by next to nothing, and Bi's in Bi₂Se₃ by over half."], "structure": {"cell": {"a": 5.181, "b": 5.191, "c": 10.444}, "sites": [["Ta", "2q", 0, 0, 0.1237], ["Nb", "2k", 0.255, 0.5, 0], ["Nb", "2l", 0.249, 0.5, 0.5], ["Nb", "2q", 0, 0, 0.3759], ["Nb", "4v", 0.5, 0.245, 0.2448], ["Ru", "1b", 0.5, 0, 0], ["Au", "1d", 0.5, 0, 0.5], ["Au", "2r", 0, 0.5, 0.2491]], "relaxed_in": "r²SCAN", "starting_structure": "a calculated one, made by putting other elements into a structure from the Materials Project or the Crystallography Open Database and relaxing it with the learned potential PET-OMat"}, "values": {"sites": {"Ru": {"isomer_shift_mm_per_s": 0.12, "quadrupole_coupling_mm_per_s": 0.04, "Vzz_1e21_V_per_m2": 0.5, "asymmetry": 0.03, "Vzz_axis": "along c"}}}, "ground_state": {"method": "r²SCAN", "program": "dft", "energy_above_hull_meV_per_atom": 17, "magnetic_order": "none"}, "notes_on_the_results": {"notes": ["By Löwdin's projections, Ru's d orbitals hold 7.22 electrons, and dxy + dx²−y² − (dxz + dyz)/2 − dz² is +0.03, with z along the axis of Vzz. These counts move charge from anions to cations, so they compare only between sites with like neighbours, and to about 0.03 electron. A positive imbalance makes Vzz more positive, but uneven p orbitals, which aren't counted, often outweigh it."]}, "run_times": {"this_property": ["r²SCAN single point with electric field gradients, 2 runs (16 atoms): 16 s (320 k-points) and 28 s (648 k-points) on 16 vCPUs (Intel Xeon).", "r²SCAN single point (16 atoms, 320 k-points): 29 s on 16 vCPUs (Intel Xeon).", "Together these used 19 vCPU-minutes."]}}